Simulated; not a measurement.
{"formula": "CaMgAu4", "space_group": "P6/mmm", "property": "band gap", "method": {"name": "HSE06, without phonons or spin–orbit coupling", "program": "dft", "known_error": "In our tests HSE06 closed several narrow gaps, of up to 0.3 eV, and an optical one of 0.75 eV. A zero can also be false where the real crystal has a lower symmetry."}, "structure": {"cell": {"a": 4.646, "c": 6.659}, "sites": [["Ca", "1a", 0, 0, 0], ["Mg", "1b", 0, 0, 0.5], ["Au", "4h", "1/3", "2/3", 0.2762]], "relaxed_in": "r²SCAN", "starting_structure": "a calculated one from the Alexandria database"}, "values": {"band_gap_eV": 0.0, "band_gap_with_spin_orbit_eV": null}, "ground_state": {"method": "r²SCAN", "program": "dft", "energy_above_hull_meV_per_atom": 82, "band_gap_eV": 0.0, "band_gap_with_spin_orbit_eV": 0.0, "magnetic_order": "none"}, "notes_on_the_results": {"notes": ["HSE06 with spin–orbit coupling wasn't run, since so plain a metal would have no gap with it either."]}, "run_times": {"this_property": ["HSE06 single point with band energies (6 atoms, 144 k-points, bands at 4 k-points): 16 s on 16 vCPUs (AMD EPYC)."]}}